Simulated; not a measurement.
{"formula": "WO3", "space_group": "P6/mmm", "property": "point defect", "of": {"defect": "W vacancy"}, "method": {"name": "r²SCAN supercell at one k-point, searched from several starting structures in PBEsol, corrected for its size, and set against HSE06's band edges", "program": "VASP 6.6.1, with our DFT code for the band edges and the permittivity, and pydefect 0.10.1 for the correction", "known_error": "This sort of defect wasn't checked systematically, but donors' levels deeper than 0.1 eV were 0.4 eV from measured ones on average, and anion vacancies' 0.6 eV; formation energies were 0.5 eV off for Schottky and Frenkel pairs, nearly all in halides, and a like calculation of neutral oxygen vacancies was 0.8 eV off."}, "notes": ["Charges from +2 to −6 were calculated, in a supercell of 72 atoms whose images lie 10.6 Å apart. There, at one mean-value k-point, away from Γ, VASP relaxed 53 defect structures with PBEsol, and then, with r²SCAN, the best at each charge that the defect held. A relaxation stops, often at its first step in the second functional, once it is predicted to gain under 4 meV more in the first or 8 meV in the second, and that gain is counted. One that runs out of steps may have up to 50 meV left. The size correction (after Kumagai and Oba) uses a static permittivity taken as over 200. In our DFT code's perturbation theory with r²SCAN a polar vibration is imaginary, at 313i cm⁻¹, so the crystal has no static permittivity of its own, and that vibration is taken as real and very soft.", "The band edges are HSE06's, by our DFT code, 1.7 eV apart. Aligned by the mean electrostatic potential, HSE06's valence-band top lies 0.69 eV below r²SCAN's, and its conduction-band bottom 0.20 eV above r²SCAN's, whose gap is 0.83 eV with the supercell's settings. These values leave out spin–orbit coupling, which narrows the ground state's gap by 0.07 eV. Unless it is said below, a deep level stays put while those edges move, so its depth changes by that edge's shift.", "Each charge's spin was chosen at a k-point that splits degenerate levels, and in PBEsol unless another came close there, so a higher one may be the true one. Only the nearest neighbours are listed, so longer bonds may be left out."], "caution": "Some of these results are doubtful; see the notes after them.", "structure": {"cell": {"a": 7.381, "c": 3.797}, "sites": [["W", "3f", 0.5, 0, 0], ["O", "3g", 0.5, 0, 0.5], ["O", "6l", 0.2142, 0.4284, 0]], "relaxed_in": "r²SCAN", "starting_structure": "a calculated one from the Materials Project"}, "values": {"stable_charges": null, "transition_levels": null}, "ground_state": {"method": "r²SCAN", "program": "our DFT code", "energy_above_hull_meV_per_atom": 48, "magnetic_order": "none"}, "notes_on_the_results": {"notes": ["By its imaginary polar vibration the perfect crystal would distort at 0 K, and these numbers are for the undistorted form.", "In our DFT code's perturbation theory with r²SCAN a polar vibration at Γ is imaginary, at 313i cm⁻¹, so the crystal would distort, unless zero-point motion or heat holds it. The numbers below are for its undistorted form, and may include some of that distortion's gain. Any correction for the cell's size uses a stand-in for its permittivity. So they are printed only as calculated, and, whatever is said below, none counts as a value.", "The defect's levels aren't settled, since at a charge of +2 the whole cell rearranged. Started from the same rearrangement, the perfect supercell falls by 1.62 eV in PBEsol, so at the search's rough settings the crystal itself isn't stable.", "The study goes on without counting those runs of the defect, so none of the numbers below is settled. That leaves no calculated state at a charge of +2, though one there may be stable. It may lie far lower, so any formation energy below may be far too high, and any charge beyond those that were calculated is a guess. Started from the distortion around one of the defect's states, the perfect supercell falls by 1.62 eV in PBEsol, and each state's energy may hold a gain of that kind. As the Fermi level rises through the gap, the defect's charge goes from +1 to −2, then −6. (+1/−2) isn't settled: at a charge of 0, a further electron may well be held like the one before it, but this method can't show by how much. Whatever that state's energy, the charges +1 and −1 cross 1.41 eV above the valence-band top and 0.32 eV below the conduction-band bottom, so the donor level is at least that deep. The charge of −2 may not be stable at all, since the state at a charge of 0 may lie lower. (−2/−6) isn't settled: at a charge of −5, its hole might trap itself in so polar a crystal, and no distortion that would trap it was calculated. Whatever that state's energy, the charges −4 and −6 cross 1.20 eV above the valence-band top and 0.52 eV below the conduction-band bottom. The charge of −2 may not be stable at all, since the state at a charge of −5 may lie lower.", "At a charge of −6, its 6 nearest O (at first 1.90 Å away) move about 0.05 Å outwards. At a charge of −2, with two unpaired electrons and 95% of the atoms' spin on two O, one O atom nearby moves 1.3 Å, and then has 1 O at 1.22 Å. At a charge of +1, with one unpaired electron and 92% of the atoms' spin on two O, one O atom nearby moves 3.3 Å, into the empty site, and then has 1 O at 1.26 Å, while one other O atom moves 2.0 Å, and 4 atoms have between them formed 2 O–O bonds of 1.26 to 1.30 Å.", "Formation energy, not settled: 0.75 eV with the Fermi level in mid-gap (−0.12 eV at the valence-band top and −0.34 eV at the conduction-band bottom), with a chemical potential, counted from the element at 0 K, of −8.81 eV for W, in equilibrium with solid W₂₅O₇₃ from the Materials Project. By these energies the crystal can't form from O₂ at 1000 K and 1 bar (−1.10 eV for O), so the growth that needs the least of that gas is taken, whether or not it is the best. Where the energy is below zero, the defect would form until it had moved the Fermi level.", "At a charge of −2 the defect can capture a hole from the valence-band top, which frees 1.26 eV. Its luminescence isn't settled, since with the atoms held the charge of −1 didn't stay on the defect, so these numbers are only for information. The atoms then rearrange, by 23.2 amu^½ Å in mass-weighted distance, and give 0.99 eV to phonons, so the emission peaks at 0.27 eV. An atom moves by 1.5 Å or more, so that distance is too long if a like site lies nearer. By the forces that set off that motion, the phonons' mean energy is 11 meV, and so the Huang–Rhys factor is 91. That makes the band 0.24 eV wide at half its height in the cold, and 0.54 eV at 300 K. The two states' parabolas cross 0.02 eV up, which is the classical barrier to capture without light. Any error in HSE06's gap passes into these energies. This capture is at the level (−1/−2), 1.26 eV above the valence-band top and 0.47 eV below the conduction-band bottom. That isn't among the levels above, since the state at a charge of −1 misses being stable by 0.10 eV where it comes nearest. In that state, with one unpaired electron and 93% of the atoms' spin on three O, one O atom nearby moves 2.0 Å, and then has 2 O at 1.36 Å.", "At a charge of 0 at least one starting structure didn't settle, or rearranged the whole cell, and is left out. At a charge of −4 or above, the vacancy's holes can bond the anions around it in many ways. So further starting structures brought those anions together, or moved one towards the empty site. The most promising new structures, if any, were also relaxed in r²SCAN, and count where it finds them clearly lower. A still lower one isn't ruled out. At a charge of −6 the correction for the cell's size is −1.9 eV. It takes the charge as a point, and hasn't been tested here at so high a charge, so what rests on that state is less sure than usual.", "These further numbers aren't settled. A state at a charge of +2 isn't counted, since the whole cell rearranged. If it is counted, then by r²SCAN's own states, at +2, +1, 0, −1, −2, −3, −4 and −6, (+2/−2) lies 0.36 eV below the conduction-band bottom, (−2/−6) lies 0.21 eV below the conduction-band bottom and (+1/0) lies 0.15 eV inside the conduction band. A rearranged cell's energy may include the 1.62 eV that the perfect supercell gains too. The formation energy in mid-gap is then 0.21 eV, under the conditions of growth that favour the defect most. With a calculated band mass of 2.1 free-electron masses, a hydrogen-like model would bind the hole at a charge of −5 by roughly 0.011 eV.", "The remaining notes are on the crystal's structure and ground state.", "The crystal lies 48 meV per atom above another structure of this formula, a measured one (COD 2106293) in space group P-1.", "At its size, the gap in r²SCAN is typically 20 to 40% too narrow, by our tests, and can be under half the real one."]}, "run_times": {"this_property": ["Our DFT code, r²SCAN single point (12 atoms, 54 k-points): 5 s on 4 vCPUs (AMD EPYC).", "Our DFT code, HSE06 single point with band energies (12 atoms, 112 k-points, bands at 1 k-point): 28 s on 16 vCPUs (AMD EPYC).", "Our DFT code, r²SCAN single point with band energies (12 atoms, 128 k-points, bands at 4 k-points): 6 s on 4 vCPUs (AMD EPYC).", "Our DFT code, r²SCAN DFPT Γ-point phonons, permittivity and Born charges with their ground state (12 atoms, 112 k-points, 396-point k-mesh for the density and further k-points of its own for the field's response): 42 s on 16 vCPUs (AMD EPYC).", "pydefect, finite-size charge corrections, 59 runs: 2 to 3 s each on 4 vCPUs, summing to 2.1 min.", "Its runs, timed or not, include those on the perfect crystal, and any on an element, but not those behind its hull of competing phases."]}}